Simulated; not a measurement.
{"formula": "Na5Dy4Si4O16F", "space_group": "I-4", "property": "phonon spectrum", "method": {"name": "harmonic phonons by finite displacements in r²SCAN", "program": "Our DFT code for the forces and phonopy 4.13 for the interpolation, with our own scripts for the force constants and sums", "known_error": "In our tests of r²SCAN on insulators without moments, the highest optical frequency at Γ, without any longitudinal shift, was typically 1.3% from the measured one (91 crystals) and the entropy at 298 K 1.2% (62), with nine in ten within about 6 and 4%, but one soft polar mode was 30% too low."}, "notes": ["The force constants are from frozen waves at 4 distinct wavevectors, on a superlattice that is at least 10 Å across.", "The LO–TO splitting is from Born charges and ε∞ found by perturbation theory in our DFT code with r²SCAN.", "The optical frequencies at Γ are without the shift of the longitudinal modes.", "The sums over the modes are given whether or not the crystal survives to each temperature, and leave out anharmonicity and thermal expansion.", "The sums also lack the part of the 4f electrons that are held in the core.", "An instability between the calculated wavevectors could be missed, as could a weak one to a uniform strain.", "The Debye temperature is that of a Debye spectrum with the same mean frequency, and can lie far from the usual one, which rests on the sound waves.", "The dispersion's lines are in the reciprocal axes of the conventional cell, and run from Γ up to the wave that doubles the primitive cell. A point with * is interpolated, which is least sure for the lowest branches, and can make a real mode imaginary. At ζ = 0 the longitudinal modes have their shift for that direction.", "Wavevectors q are in the reciprocal axes of the conventional cell. After ≡ comes the shortest equivalent one.", "Our tests of these vibrations against measurement had no crystal with a partly filled 4f shell in the core.", "The remaining notes are on the crystal's structure and ground state.", "Dy is calculated as trivalent, with its 4f electrons held in the core, so their moment and levels are left out. Its PAW file is pslibrary's, regenerated with an added f projector that was set by agreement with VASP.", "The gap in r²SCAN is usually too narrow, but the 4f levels that are left out, above all Pr's and Tb's, can really lie inside a wide gap, and make the real one narrower still."], "values": {"has_imaginary_modes": false, "highest_frequency_cm-1": 1042, "optical_frequencies_at_gamma_cm-1": [85, 87, 87, 100, 103, 110, 112, 112, 114, 124, 130, 130, 145, 153, 155, 155, 156, 158, 172, 172, 177, 177, 177, 178, 182, 195, 200, 200, 212, 212, 220, 224, 228, 231, 231, 236, 236, 238, 241, 251, 269, 270, 278, 278, 278, 307, 307, 308, 321, 321, 321, 382, 387, 393, 393, 414, 418, 442, 442, 493, 497, 507, 507, 520, 523, 537, 537, 548, 568, 568, 570, 858, 861, 869, 869, 903, 903, 910, 912, 926, 933, 934, 934, 967, 967, 976, 978], "highest_longitudinal_frequency_at_gamma_cm-1": 1039, "frequencies_at_zone_boundary_cm-1": {"q = (1/2, 1/2, 0)": [50, 52, 72, 73, 83, 97, 99, 104, 106, 107, 115, 116, 121, 128, 134, 137, 142, 143, 155, 155, 162, 168, 170, 172, 178, 182, 184, 188, 188, 198, 200, 207, 211, 220, 226, 227, 232, 234, 238, 243, 248, 256, 262, 271, 274, 276, 289, 298, 303, 308, 309, 318, 336, 340, 380, 382, 394, 402, 415, 417, 437, 440, 492, 496, 514, 519, 522, 528, 540, 541, 562, 568, 571, 574, 859, 860, 871, 873, 900, 911, 911, 917, 928, 929, 935, 936, 966, 978, 990, 1010], "q = (0, 0, 1) ≡ (1, 0, 0)": [63, 71, 72, 72, 80, 91, 101, 101, 106, 114, 114, 114, 120, 141, 141, 142, 142, 146, 146, 154, 158, 168, 168, 171, 171, 179, 180, 189, 189, 202, 202, 207, 208, 211, 211, 217, 239, 240, 245, 245, 255, 267, 268, 268, 269, 279, 288, 298, 298, 300, 314, 315, 337, 337, 378, 388, 388, 407, 412, 412, 432, 438, 498, 498, 505, 515, 529, 529, 534, 542, 570, 570, 572, 574, 861, 861, 871, 871, 889, 909, 909, 918, 928, 928, 931, 937, 978, 978, 984, 1013], "q = (1/2, 0, 1/2)": [68, 82, 88, 94, 95, 102, 104, 111, 112, 116, 120, 125, 128, 137, 139, 142, 144, 150, 155, 158, 165, 170, 174, 178, 182, 184, 196, 200, 204, 209, 211, 217, 225, 227, 233, 236, 241, 247, 253, 258, 262, 272, 273, 279, 285, 288, 294, 298, 298, 304, 305, 306, 309, 314, 385, 388, 392, 398, 410, 422, 428, 439, 500, 501, 506, 508, 528, 536, 536, 544, 547, 556, 557, 567, 862, 863, 863, 864, 900, 902, 906, 909, 936, 937, 941, 948, 958, 984, 989, 1035]}, "dispersion_cm-1": {"(ζ, 0, 0)": {"ζ = 0": [0, 0, 0, 85, 87, 88, 100, 103, 110, 112, 113, 114, 124, 130, 130, 145, 153, 155, 156, 156, 158, 172, 177, 177, 177, 178, 182, 182, 195, 200, 202, 212, 216, 220, 224, 228, 231, 236, 236, 238, 241, 251, 255, 269, 270, 278, 278, 305, 307, 308, 319, 321, 321, 351, 382, 387, 393, 393, 414, 418, 442, 442, 493, 497, 507, 520, 523, 527, 537, 548, 561, 568, 570, 571, 858, 861, 869, 873, 903, 910, 912, 920, 926, 933, 934, 940, 967, 976, 978, 1015], "ζ = 1/2*": [42, 44, 76, 79, 83, 85, 96, 99, 110, 112, 113, 115, 126, 128, 136, 137, 145, 150, 151, 154, 162, 169, 171, 173, 176, 180, 183, 188, 188, 197, 202, 210, 210, 215, 222, 226, 234, 235, 239, 245, 254, 255, 260, 271, 273, 277, 283, 298, 302, 308, 309, 319, 332, 345, 379, 385, 391, 402, 414, 416, 436, 441, 496, 497, 507, 518, 524, 529, 538, 542, 565, 570, 571, 573, 859, 861, 870, 872, 896, 910, 910, 919, 927, 930, 933, 938, 971, 977, 983, 1014], "ζ = 1": [63, 71, 72, 72, 80, 91, 101, 101, 106, 114, 114, 114, 120, 141, 141, 142, 142, 146, 146, 154, 158, 168, 168, 171, 171, 179, 180, 189, 189, 202, 202, 207, 208, 211, 211, 217, 239, 240, 245, 245, 255, 267, 268, 268, 269, 279, 288, 298, 298, 300, 314, 315, 337, 337, 378, 388, 388, 407, 412, 412, 432, 438, 498, 498, 505, 515, 529, 529, 534, 542, 570, 570, 572, 574, 861, 861, 871, 871, 889, 909, 909, 918, 928, 928, 931, 937, 978, 978, 984, 1013]}, "(ζ, ζ, 0)": {"ζ = 0": [0, 0, 0, 85, 87, 88, 100, 103, 110, 112, 113, 114, 124, 130, 130, 145, 153, 155, 156, 156, 158, 172, 177, 177, 177, 178, 182, 182, 195, 200, 202, 212, 216, 220, 224, 228, 231, 236, 236, 238, 241, 251, 255, 269, 270, 278, 278, 305, 307, 308, 319, 321, 321, 351, 382, 387, 393, 393, 414, 418, 442, 442, 493, 497, 507, 520, 523, 527, 537, 548, 561, 568, 570, 571, 858, 861, 869, 873, 903, 910, 912, 920, 926, 933, 934, 940, 967, 976, 978, 1015], "ζ = 1/4*": [31, 32, 58, 81, 84, 87, 98, 101, 105, 111, 115, 116, 125, 130, 133, 141, 146, 148, 153, 158, 161, 170, 172, 177, 178, 179, 183, 186, 189, 200, 201, 210, 213, 222, 225, 228, 231, 232, 236, 240, 250, 254, 257, 270, 272, 274, 285, 301, 304, 307, 314, 319, 329, 347, 382, 382, 394, 398, 415, 417, 439, 441, 492, 496, 510, 520, 522, 528, 538, 545, 562, 568, 571, 572, 859, 861, 870, 873, 901, 910, 911, 919, 927, 931, 935, 938, 966, 977, 984, 1013], "ζ = 1/2": [50, 52, 72, 73, 83, 97, 99, 104, 106, 107, 115, 116, 121, 128, 134, 137, 142, 143, 155, 155, 162, 168, 170, 172, 178, 182, 184, 188, 188, 198, 200, 207, 211, 220, 226, 227, 232, 234, 238, 243, 248, 256, 262, 271, 274, 276, 289, 298, 303, 308, 309, 318, 336, 340, 380, 382, 394, 402, 415, 417, 437, 440, 492, 496, 514, 519, 522, 528, 540, 541, 562, 568, 571, 574, 859, 860, 871, 873, 900, 911, 911, 917, 928, 929, 935, 936, 966, 978, 990, 1010]}, "(0, 0, ζ)": {"ζ = 0": [0, 0, 0, 85, 87, 87, 103, 109, 110, 112, 112, 124, 124, 130, 130, 145, 153, 155, 155, 156, 158, 172, 172, 177, 177, 178, 178, 182, 200, 200, 212, 212, 220, 220, 227, 231, 231, 236, 236, 236, 241, 251, 256, 269, 276, 278, 278, 307, 307, 308, 319, 321, 321, 343, 383, 387, 393, 393, 414, 418, 442, 442, 497, 497, 507, 507, 520, 537, 537, 537, 548, 568, 568, 573, 858, 862, 869, 869, 903, 903, 910, 914, 926, 934, 934, 967, 967, 976, 978, 1039], "ζ = 1/2*": [79, 85, 85, 91, 100, 100, 103, 105, 114, 116, 116, 121, 132, 135, 135, 145, 148, 148, 155, 156, 167, 170, 170, 182, 182, 184, 193, 205, 205, 211, 215, 220, 224, 224, 234, 239, 239, 246, 249, 258, 263, 263, 275, 286, 286, 289, 294, 295, 295, 303, 306, 306, 306, 315, 384, 390, 390, 399, 412, 426, 426, 434, 502, 502, 504, 507, 528, 535, 535, 543, 549, 557, 557, 567, 862, 863, 863, 864, 900, 902, 902, 912, 935, 935, 940, 948, 962, 985, 985, 1038], "ζ = 1": [63, 71, 72, 72, 80, 91, 101, 101, 106, 114, 114, 114, 120, 141, 141, 142, 142, 146, 146, 154, 158, 168, 168, 171, 171, 179, 180, 189, 189, 202, 202, 207, 208, 211, 211, 217, 239, 240, 245, 245, 255, 267, 268, 268, 269, 279, 288, 298, 298, 300, 314, 315, 337, 337, 378, 388, 388, 407, 412, 412, 432, 438, 498, 498, 505, 515, 529, 529, 534, 542, 570, 570, 572, 574, 861, 861, 871, 871, 889, 909, 909, 918, 928, 928, 931, 937, 978, 978, 984, 1013]}}, "density_of_states": {"bin_width_cm-1": 100, "percent_of_modes": [7, 25, 22, 10, 7, 12, 0, 0, 5, 11, 1]}, "mean_frequency_cm-1": 388, "mean_frequency_by_element_cm-1": {"Na": 172, "Dy": 144, "Si": 602, "O": 471, "F": 266}, "debye_temperature_of_the_mean_frequency_K": 745, "widest_gap_cm-1": 284, "branch_groups": [{"branches": 54, "range_cm-1": [0, 351], "kinetic_energy_percent": {"O": 38, "Na": 27, "Dy": 22}}, {"branches": 8, "range_cm-1": [378, 442], "kinetic_energy_percent": {"O": 92}}, {"branches": 12, "range_cm-1": [492, 574], "kinetic_energy_percent": {"O": 76, "Si": 22}}, {"branches": 4, "range_cm-1": [858, 873], "kinetic_energy_percent": {"O": 94}}, {"branches": 11, "range_cm-1": [889, 994], "kinetic_energy_percent": {"O": 60, "Si": 40}}, {"branches": 1, "range_cm-1": [1010, 1042], "kinetic_energy_percent": {"O": 59, "Si": 40}}], "zero_point_energy_meV_per_atom": 72.2, "vibrational_free_energy_meV_per_atom": {"50 K": 72, "100 K": 70, "200 K": 61, "298 K": 43, "600 K": -44, "1000 K": -214}, "vibrational_entropy_J_per_K_mol_atoms": {"50 K": 1.3, "100 K": 5.2, "200 K": 13.4, "298 K": 20.1, "600 K": 34.7, "1000 K": 46.6}, "isochoric_heat_capacity_J_per_K_mol_atoms": {"50 K": 3.1, "100 K": 8.6, "200 K": 15.1, "298 K": 18.4, "600 K": 22.6, "1000 K": 24.0}, "isochoric_specific_heat_at_298_K_J_per_g_K": 0.48, "mean_on_site_force_constant_N_per_m": {"Na": 46, "Dy": 257, "Si": 762, "O": 279, "F": 88}, "rms_displacement_along_one_axis_at_298_K_Å": {"Na": 0.126, "Dy": 0.066, "Si": 0.065, "O": 0.089, "F": 0.101}, "rms_displacement_along_one_axis_at_0_K_Å": {"Na": 0.069, "Dy": 0.03, "Si": 0.04, "O": 0.057, "F": 0.062}, "rms_displacement_by_axis_at_298_K_Å": {"Na": {"c": 0.157, "perpendicular to c": 0.106}, "Dy": {"c": 0.069, "perpendicular to c": 0.064}, "Si": {"c": 0.061, "perpendicular to c": 0.067}, "O": {"c": 0.09, "perpendicular to c": 0.088}, "F": {"c": 0.116, "perpendicular to c": 0.092}}}, "structure": {"cell": {"a": 11.538, "c": 5.396}, "sites": [["Na", "2a", 0, 0, 0], ["Na", "8g", 0.0891, 0.3946, 0.4897], ["Dy", "8g", 0.1155, 0.8179, 0.4759], ["Si", "8g", 0.1039, 0.247, 0.9888], ["O", "8g", 0.0336, 0.2071, 0.7414], ["O", "8g", 0.0488, 0.1853, 0.2322], ["O", "8g", 0.1097, 0.3873, 0.0179], ["O", "8g", 0.2034, 0.7636, 0.0676], ["F", "2b", 0, 0, 0.5]], "relaxed_in": "r²SCAN", "starting_structure": "a calculated one from the Materials Project"}, "ground_state": {"method": "r²SCAN", "program": "our DFT code", "energy_above_hull_meV_per_atom": 0, "magnetic_order_without_4f_moments": "none"}, "notes_on_the_results": {"notes": ["The zone's boundary is listed only where a wave doubles the cell. The softest mode there has 67% of its kinetic energy on Dy and 19% on O, and moves the atoms mostly along c. Na moves furthest."]}, "run_times": {"this_property": ["Our DFT code, r²SCAN single point, 47 runs (30 atoms, 24 k-points): 19 to 44 s each on 4 vCPUs (AMD EPYC), summing to 23 min.", "Our DFT code, r²SCAN single point, 159 runs (60 atoms, 12 k-points): 13 to 47 s each on 16 vCPUs, summing to 45 min.", "Our DFT code, r²SCAN DFPT permittivity and Born charges with their ground state (30 atoms, 24 k-points): 1.8 min on 16 vCPUs (AMD EPYC).", "phonopy, phonon spectrum and thermal properties from given force constants (30 atoms): 14 s on 4 vCPUs (AMD EPYC).", "phonopy, phonon density of states from given force constants (30 atoms): 7 s on 4 vCPUs (AMD EPYC).", "phonopy, phonon dispersion from given force constants (30 atoms): 2 s on 4 vCPUs (AMD EPYC).", "Together these used 14 vCPU-hours."]}}